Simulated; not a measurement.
{"formula": "KCuC2", "space_group": "P4_2/mmc", "property": "relaxed structure and formation energy", "method": {"name": "r²SCAN", "program": "dft", "known_error": "On alloys and other crystals with few anions or none in our tests, it missed measured formation enthalpies by 0.05 eV per atom and volumes by 1.5% on average. Its competing phases and elements may have used any of our builds. Put on one zero, their energies agreed within 0.13 meV per atom in nine of ten, but about one magnetic run in fifty ended in another state."}, "notes": ["A learned potential took the relaxation's first steps, and DFT finished it. No distortion of lower symmetry was looked for, except any that an order of spins or orbitals brings, so the crystal may be unstable against one.", "The hull is built from a list of measured and predicted phases of these elements, in the same method. Most of those were relaxed by a learned potential and then loosely by DFT, which in a few left the potential's cell as it was.", "In our tests the cohesive energies of 22 transition metals missed by 0.4 eV per atom on average, and a compound carries its elements' errors in proportion.", "The formation energy is relative to bcc K, fcc Cu and graphite.", "Our list of phases has no other structure of this formula, so none was compared.", "In an intermetallic compound, boride, carbide or silicide of a transition metal, the gap in r²SCAN can be too wide as well as too narrow."], "structure": {"cell": {"a": 4.879, "c": 7.565}, "sites": [["K", "2e", 0, 0, 0.25], ["Cu", "2b", 0.5, 0.5, 0], ["C", "4k", 0.1276, 0.5, 0.5]], "relaxed_in": "r²SCAN", "before_relaxation": {"source": "a measured one from the Crystallography Open Database", "space_group": "P4_2/mmc", "cell": {"a": 4.91, "c": 7.608}, "sites": [["K", "2e", 0, 0, 0.25], ["Cu", "2b", 0.5, 0.5, 0], ["C", "4k", 0.1223, 0.5, 0.5]]}}, "values": {"formation_energy_eV_per_atom": 0.232, "energy_above_hull_meV_per_atom": 261, "cohesive_energy_eV_per_atom": 4.76, "band_gap_eV": 2.0, "gap_is_direct": true, "least_direct_gap_eV": 2.0, "density_g_per_cm3": 2.34, "volume_Å3_per_atom": 22.51, "magnetic_order": "none", "dimensions_of_bonding": 3, "is_polar": false, "nearest_neighbours_Å": {"C–C": 1.25, "Cu–C": 1.82, "K–C": 3.15}, "neighbours": {"K": "8 C at 3.15 Å", "Cu": "2 C at 1.82 Å (180° apart)", "C": "1 C at 1.25 Å, 1 Cu at 1.82 Å (C–C–Cu 180°) and 4 K at 3.15 Å"}, "shortest_distances_of_other_pairs_Å": {"K–K": 3.78, "Cu–Cu": 3.78, "K–Cu": 3.93}, "lowest_mixture_of_other_formulas": [{"formula": "KC8", "space_group": "Fddd", "share_of_atoms": 0.562, "formation_energy_eV_per_atom": -0.052, "structure_is_from": "the Materials Project"}, {"formula": "Cu", "share_of_atoms": 0.25}, {"formula": "K", "share_of_atoms": 0.188}], "energy_above_that_mixture_meV_per_atom": 261}, "measured": ["Measured at an unlisted temperature: a = 4.910 Å and c = 7.608 Å (Cremer et al., Solid State Sciences 4, 247, 2002; COD 1536164). The relaxed volume is 1.8% smaller. In the measured cell, the relaxed fractional coordinates put every atom within 0.03 Å of its measured place. One C atom's nearest C in the measured crystal lies at 1.20 Å, and in the relaxed one those two lie 1.25 Å apart. Either the calculation or the measurement may be at fault, since published coordinates are often much less sure than the cell.", "Measured: volume 22.92 Å³/atom (diffraction)."], "notes_on_the_results": {"notes": ["The relaxed crystal is itself among the listed phases, one from the Materials Project, and the Materials Project or the COD lists a sample in its space group.", "No moments survive from a start with parallel spins.", "The band gap is direct, at M."]}, "run_times": {"relaxation_and_ground_state": ["r²SCAN single point, 2 runs (8 atoms): 6 s (216 k-points) and 7 s (75 k-points, spin-polarised) on 4 vCPUs.", "r²SCAN relaxation (8 atoms, 75 k-points, 6 steps): 10 s on 4 vCPUs (AMD EPYC).", "r²SCAN single point with band energies, 2 runs (8 atoms, 75 k-points): 6 s (bands at 13 k-points) and 11 s (bands at 58 k-points) on 4 vCPUs (Intel Xeon).", "Together these used 2.7 vCPU-minutes."]}}